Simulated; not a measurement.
{"formula": "AgScGeS3", "space_group": "Pnma", "property": "effective masses", "method": {"name": "r²SCAN without spin–orbit coupling or phonons, as the bare bands' conductivity masses, averaged over each edge's carriers at 300 K", "program": "The DFT code and BoltzTraP2 26.3.1", "known_error": "In our tests against HSE06 with spin–orbit coupling, r²SCAN's mean masses were 8% off for the electrons of 12 semiconductors and 13% off for the holes of nine, which were mostly too light."}, "notes": ["A carrier's mass is the harmonic mean over directions.", "The distance to the next band is the least at one k-point, among the states within 0.1 eV of the edge.", "Coordinates of k are in the reciprocal axes of the conventional cell.", "The remaining notes are on the crystal's structure and ground state.", "r²SCAN puts Cu's and Ag's filled d levels too high, so such a compound's gap is typically 0.6 to 1.1 eV too narrow, and can close."], "values": {"electron_mass_mₑ": 0.52, "electron_masses_by_direction_mₑ": {"along b": 0.34, "along c": 0.51, "along a": 1.2}, "electron_density_of_states_mass_mₑ": 0.57, "effective_density_of_conduction_states_at_300_K_per_cm3": 1.1e+19, "conduction_bottom_at": "Γ", "distance_to_the_next_conduction_band_eV": 0.31, "hole_mass_mₑ": 1.2, "hole_masses_by_direction_mₑ": {"along c": 0.78, "along a": 1.1, "along b": 2.6}, "hole_density_of_states_mass_mₑ": 2.0, "effective_density_of_valence_states_at_300_K_per_cm3": 7.2e+19, "valence_top_at": "near k = (0.39, 0, 0)", "distance_to_the_next_valence_band_eV": 0.0}, "structure": {"cell": {"a": 11.593, "b": 3.587, "c": 12.052}, "sites": [["Ag", "4c", 0.1802, 0.25, 0.0836], ["Sc", "4c", 0.487, 0.25, 0.8589], ["Ge", "4c", 0.331, 0.25, 0.3963], ["S", "4c", 0.007, 0.25, 0.1999], ["S", "4c", 0.2604, 0.25, 0.7948], ["S", "4c", 0.3906, 0.25, 0.05]], "relaxed_in": "r²SCAN", "starting_structure": "a calculated one from the Open Quantum Materials Database"}, "ground_state": {"method": "r²SCAN", "program": "dft", "energy_above_hull_meV_per_atom": 83, "magnetic_order": "none"}, "run_times": {"this_property": ["r²SCAN single point with band energies, 6 runs (24 atoms, 16 k-points): from 7 s (bands at 28 k-points) to 52 s (bands at 320 k-points) on 16 vCPUs (AMD EPYC), summing to 3.0 min.", "r²SCAN single point with band energies (24 atoms, 16 k-points, bands at 1 k-point): 14 s on 4 vCPUs (Intel Xeon).", "BoltzTraP2, band interpolation and Boltzmann transport (24 atoms, 8 bands, 495 irreducible k-points): 9 s on 4 vCPUs (Intel Xeon).", "Together these used 50 vCPU-minutes."]}}